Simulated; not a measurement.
{"formula": "NbW3Be8", "space_group": "P3m1", "property": "electric field gradients and quadrupole couplings", "method": {"name": "r²SCAN", "program": "dft", "known_error": "In our tests on 74 crystals, 83 quadrupole couplings of various elements lay typically 10% from the measured ones, and within 25% four times in five, though small ones can be far off."}, "notes": ["The gradients are for atoms at rest. Vzz is the tensor's principal value of largest size. A coupling is the size of eQVzz/h, for the isotope's tabulated quadrupole moment Q (Stone, IAEA, INDC(NDS)-0833, 2021). A site's number counts its element's sites in the structure's order.", "Spin–orbit coupling is left out, which can move the gradients at and beside W. In our tests it moved some heavy elements' by next to nothing, and Bi's in Bi₂Se₃ by over half.", "We haven't compared a gradient at W1, W2 and W3 with measurement, so the known error doesn't cover it."], "values": {"sites": {"Nb": {"Vzz_1e21_V_per_m2": -1.33, "asymmetry": 0.0, "Vzz_axis": "along c (towards a neighbouring W)", "isotope": "93Nb", "quadrupole_coupling_size_MHz": 10.3, "highest_NQR_line_MHz": 1.71}, "W1": {"Vzz_1e21_V_per_m2": -0.95, "asymmetry": 0.0}, "W2": {"Vzz_1e21_V_per_m2": -2.78, "asymmetry": 0.0}, "W3": {"Vzz_1e21_V_per_m2": -2.16, "asymmetry": 0.0}, "Be1": {"Vzz_1e21_V_per_m2": 0.19, "asymmetry": 0.0, "isotope": "9Be", "quadrupole_coupling_size_MHz": 0.238, "highest_NQR_line_MHz": 0.119}, "Be2": {"Vzz_1e21_V_per_m2": 0.29, "asymmetry": 0.0, "isotope": "9Be", "quadrupole_coupling_size_MHz": 0.369, "highest_NQR_line_MHz": 0.185}, "Be3": {"Vzz_1e21_V_per_m2": 0.18, "asymmetry": 0.29, "isotope": "9Be", "quadrupole_coupling_size_MHz": 0.229, "highest_NQR_line_MHz": 0.116}, "Be4": {"Vzz_1e21_V_per_m2": 0.2, "asymmetry": 0.01, "isotope": "9Be", "quadrupole_coupling_size_MHz": 0.254, "highest_NQR_line_MHz": 0.127}}}, "structure": {"cell": {"a": 4.487, "c": 7.356}, "sites": [["Nb", "1a", 0, 0, 0], ["W", "1a", 0, 0, 0.375], ["W", "1b", "1/3", "2/3", 0.4986], ["W", "1b", "1/3", "2/3", 0.866], ["Be", "1c", "2/3", "1/3", 0.4344], ["Be", "1c", "2/3", "1/3", 0.9329], ["Be", "3d", 0.4959, 0.5041, 0.1877], ["Be", "3d", 0.8366, 0.1634, 0.683]], "relaxed_in": "r²SCAN", "starting_structure": "a calculated one, made by putting other elements into a structure from the Materials Project or the Crystallography Open Database and relaxing it with the learned potential PET-OMat"}, "ground_state": {"method": "r²SCAN", "program": "dft", "energy_above_hull_meV_per_atom": 6, "magnetic_order": "none"}, "notes_on_the_results": {"notes": ["By Löwdin's projections, Nb's d orbitals hold 4.16 electrons, and dxy + dx²−y² − (dxz + dyz)/2 − dz² is 0.00, with z along the axis of Vzz. These counts move charge from anions to cations, so they compare only between sites with like neighbours, and to about 0.03 electron. A positive imbalance makes Vzz more positive, but uneven p orbitals, which aren't counted, often outweigh it.", "At W1, W2, W3, Be1, Be2, Be3 and Be4, a coarser mesh of k-points may change the gradient by up to a quarter, or by 0.04 × 10²¹ V/m² where it is small."]}, "run_times": {"this_property": ["r²SCAN single point with electric field gradients (12 atoms, 1,728 k-points): 10 s on 16 vCPUs (Intel Xeon).", "r²SCAN single point with electric field gradients (12 atoms, 847 k-points): 17 s on 4 vCPUs (Intel Xeon).", "r²SCAN single point (12 atoms, 847 k-points): 27 s on 4 vCPUs (Intel Xeon).", "Together these used 5.6 vCPU-minutes."]}}